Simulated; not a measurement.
{"formula": "Hf3SnC", "space_group": "Cmcm", "property": "optical response and colour of a metal", "method": {"name": "r²SCAN", "program": "dft", "known_error": "In our tests on 21 metals, its reflectance near 633 nm missed the measured one by 4 percentage points in the median, but by 19 to 28 in copper, TiN and AuAl₂, and in an earlier test by 38 in VN."}, "notes": ["The spectrum is that of independent particles, without local fields or spin–orbit coupling. The free electrons' damping isn't calculated, but taken as 0.1 eV. The transitions between bands are smeared by 0.1 eV, and their lifetimes, which would smooth peaks and dips, are left out.", "A reflectance is a flat surface's at normal incidence, and the colour is that of its mirror reflection in daylight. They and ε are means over polarisations. The film is free-standing and has that mean ε, and the sunlight is AM1.5G. The sphere is far smaller than the wavelength, and a value for a range is a mean over photon energy. The dip is the lowest clear local minimum from 390 to 750 nm, and its place is only rough.", "The lowest plasmon is taken as the first energy at which ε₁ rises through zero with an ε₂ under 2, or under 5 if that zero is sharp. The strongest peak of energy loss can lie far higher. Over 8 eV ε₁ often grazes zero, so the plasmon can be many eV wide, and another zero could have counted. Its energy hasn't been tested against measurement."], "structure": {"cell": {"a": 3.399, "b": 11.863, "c": 9.018}, "sites": [["Hf", "4c", 0, 0.0383, 0.25], ["Hf", "8f", 0, 0.3776, 0.0426], ["Sn", "4c", 0, 0.7456, 0.25], ["C", "4a", 0, 0, 0]], "relaxed_in": "r²SCAN", "starting_structure": "a calculated one from the Open Quantum Materials Database"}, "values": {"unscreened_plasma_energy_of_free_electrons_eV": 3.91, "least_unscreened_plasma_energy_over_polarisations_eV": 2.66, "polarisation_of_plasmon_and_onset": "along a", "lowest_plasmon_eV": 18.47, "interband_onset_eV": null, "reflectance_percent": {"450 nm": 41, "550 nm": 45, "633 nm": 48, "650 nm": 49}, "permittivity_at_633_nm": {"ε1": 3.8, "ε2": 16}, "dip_in_reflectance": {"wavelength_nm": 470, "reflectance_percent": 40}, "interband_ε2": {"0.5 eV": 43, "0.75 eV": 29, "1 eV": 18, "1.25 eV": 15, "1.5 eV": 16, "2 eV": 16, "3 eV": 16, "5 eV": 10}, "colour_CIELAB": {"L*": 73, "a*": 3, "b*": 4, "C*": 5}, "sunlight_absorbed_by_an_opaque_piece_percent": 50, "daylight_through_a_10_nm_film_percent": 31, "width_of_hyperbolic_range_eV": 0.0, "absorption_of_a_small_sphere_in_water_um2_per_um3": {"400 to 700 nm": 14, "700 to 1350 nm": 6.2}, "mean_interband_ε2_from_800_to_2500_nm": 23}, "ground_state": {"method": "r²SCAN", "program": "dft", "energy_above_hull_meV_per_atom": 0, "magnetic_order": "none"}, "notes_on_the_results": {"notes": ["The free electrons' plasma energy is 3.91 eV (5.2 along a, 2.7 along b and 3.4 along c). The plasmon is given for light polarised along a, where the crystal conducts best. That polarisation's ε₁ first rises through zero at 2.23 eV, but with an ε₂ of 11 that is too damped to count as a plasmon. The lowest zero that is sharp, or has little loss, is the plasmon at 18.47 eV.", "Up to 8 eV, the mean ε₂ of the transitions between bands has a local peak of 16 at 3.0 eV. For light polarised along a, the ε₂ of the transitions between bands is already over 1 at 0.3 eV, the lowest energy that is looked at, so no onset is given. A clear window, in which it stays under 1 just above the plasmon, is looked for only where the plasmon lies under 5 eV.", "At 633 nm, by axis, ε is −2.9 + 13i along a, 8.4 + 18i along b and 6.0 + 16i along c. Depending on the polarisation, it reflects 52% along a, 48% along b and 46% along c, a contrast of 6 points.", "The absorption of a small sphere of it in water has no strong, clear peak between 0.5 and 5 eV, but rises to 47 μm² per μm³ by 5 eV. The sphere's plasmon needs ε₁ near −3.5 and a small ε₂.", "From 4.86 eV to 6.84 eV, ε₁ is negative for one polarisation and positive for another, and that is the widest of several such stretches. But to count as hyperbolic it has to be larger in size than ε₂ in both, and no such range is 0.05 eV wide. Within that stretch it comes nearest at 6.52 eV, where ε is 1.1 + 7.2i along a, −1.3 + 6.8i along b and 0.73 + 7.6i along c."]}, "run_times": {"this_property": ["r²SCAN single point with independent-particle optics (10 atoms, 432 k-points, 216-point k-mesh for the optics, 182 bands, k·p interpolation between the k-points): 2.2 min on 4 vCPUs (AMD EPYC)."]}}